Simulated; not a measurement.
{"formula": "NbTe3", "space_group": "Cmcm", "property": "orbital make-up of the electronic states", "method": {"name": "r²SCAN+rVV10, with Löwdin's projections of the states", "program": "our DFT code", "known_error": "In our tests on 61 crystals, our DFT code and VASP agreed within 0.05 eV on a centre and 1 point on a share nine times in ten, but another choice of orbitals often changes a share by 10 to 60% of itself, and typically moves a centre by 0.1 eV, or by 0.3 for an early metal's d and 0.7 for a metal's p."}, "notes": ["Our DFT code projects the states on free atoms' orbitals, made orthogonal by Löwdin's method, and our own script averages over energy, so counts and shares are approximate.", "A shell's centre is the mean energy of the middle 80% of its filled states, over all its element's atoms, and its marks are the means around their 10% and 90% points. Its count includes its share of the bonds, so a formally empty shell has one too.", "Energies are from the Fermi level, and states are counted down to −17 eV. A shell may have gaps between its marks, so its centre is a mean and needn't be a level. Weight in a distant band can pull a mark far out, and the centre too.", "Densities of states are of both spins, and are converged to about 5%, except beside narrow peaks and in dips. Those at the Fermi level are averaged over about 0.1 eV, so beside a steep edge they take in its tail.", "The rest of the states lies in shells that aren't named, such as most elements' outer s, or in no orbital, as between the atoms. Most metals' empty p shells aren't projected on, so their neighbours' counts and shares take in part of that weight.", "These states are calculated without spin–orbit coupling, which would split Te 5p."], "caution": "The crystal's structure or ground state is in some doubt; see the notes after the results.", "values": {"filled_shells": {"Nb 4d": {"electrons_per_atom": 4.2, "centre_eV": -3.03, "lower_mark_eV": -7.6, "upper_mark_eV": -1.0}, "Te 5s": {"electrons_per_atom": 1.8, "centre_eV": -11.87, "lower_mark_eV": -13.4, "upper_mark_eV": -7.3}, "Te 5p": {"electrons_per_atom": 4.1, "centre_eV": -3.59, "lower_mark_eV": -6.2, "upper_mark_eV": -1.4}}, "states_at_the_fermi_level_per_eV_per_atom": 0.35, "mean_states_per_eV_per_atom_in_ranges_from_the_fermi_level": {"−1.5 to 0 eV": 0.34, "−0.3 to 0 eV": 0.31, "0 to 0.3 eV": 0.53, "0 to 1.5 eV": 0.79}, "shares_at_the_fermi_level_percent": {"Te 5p": 47, "Nb 4d": 45, "Te 5s": 3, "the rest": 4}, "states_at_the_fermi_level_per_eV_per_atom_of_its_element": {"Nb 4d": 0.64, "Te 5s": 0.015, "Te 5p": 0.22}}, "structure": {"cell": {"a": 5.934, "b": 20.105, "c": 3.71}, "sites": [["Nb", "4c", 0, 0.1666, 0.25], ["Te", "4c", 0, 0.7258, 0.25], ["Te", "8g", 0.2411, 0.9147, 0.25]], "relaxed_in": "r²SCAN+rVV10", "starting_structure": "a calculated one from the Alexandria database"}, "ground_state": {"method": "r²SCAN+rVV10", "program": "our DFT code", "energy_above_hull_meV_per_atom": 65, "magnetic_order": "none"}, "notes_on_the_results": {"notes": ["Within 1.5 eV of the Fermi level the density of states, per eV and atom and averaged over about 0.1 eV, is highest (1.05) at +1.15 eV. Within 1.5 eV of the Fermi level it is lowest (0.25) at −0.60 eV.", "The remaining notes are on the crystal's structure and ground state.", "Another structure of this formula, one built by analogy with a form of NbSe₃, in space group P2_1/m, lies 50 meV per atom below the crystal."]}, "run_times": {"this_property": ["Our DFT code, r²SCAN+rVV10 single point with density of states (8 atoms, 360 k-points, 2,592-point k-mesh for the density of states): 40 s on 16 vCPUs (AMD EPYC)."]}}